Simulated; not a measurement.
{"formula": "BaMg3TiN4", "space_group": "Cm", "property": "Pockels effect", "method": {"name": "r²SCAN perturbation theory for χ⁽²⁾, the Raman tensors, the Born charges and the vibrations at Γ, in a clamped cell at 0 K and at low optical frequency", "program": "The DFT code, with our own scripts for combining those by Veithen, Gonze and Ghosez's formula", "known_error": "In our tests on ten bulk crystals with gaps over 1.5 eV in r²SCAN, a main entry was typically 16% from the measured one and 0.6 to 1.3 times it, but three or four times off against films of AlN and GaN, and other entries were rougher."}, "notes": ["r is in Voigt's notation, with x along a, y along b and z normal to both. Symmetry gives the entries that aren't listed, and all change sign in the inverted crystal.", "Each largest value is over all polarisations of the light and directions of the field. The field's sense, which isn't given, is the one that makes r positive, and its parts' signs follow that.", "A field E changes the refractive index n by −n³rE/2.", "The electrons' and the ions' parts are given for the six largest entries only.", "The remaining notes are on the crystal's structure and ground state.", "The gap in r²SCAN is typically 20 to 30% too narrow, by our tests."], "values": {"largest_r_pm_per_V": 5.41, "largest_n3r_pm_per_V": 74.8, "largest_n3r_over_the_permittivity_along_the_field_pm_per_V": 4.67, "of_the_largest_r": {"light_polarised": "at θ = 45° from z and φ = 87° from x", "field": "at θ = 56° from z and φ = 73° from x", "electrons_part_pm_per_V": 2.48, "ions_part_pm_per_V": 2.93, "clamped_permittivity_along_the_field": 16.3, "vibrations_that_give_most": [{"frequency_cm-1": 521, "part_pm_per_V": 1.26, "kinetic_energy": "75% on N and 16% on Ti"}, {"frequency_cm-1": 88, "part_pm_per_V": 0.4, "kinetic_energy": "56% on Ba, 17% on Mg, 14% on N and 12% on Ti"}]}, "of_the_largest_n3r_over_the_permittivity": {"light_polarised": "at θ = 46° from z and φ = 78° from x", "field": "at θ = 43° from z and φ = 69° from x", "refractive_index": 2.402, "r_pm_per_V": 5.3, "electrons_part_pm_per_V": 2.52, "ions_part_pm_per_V": 2.78, "clamped_permittivity_along_the_field": 15.7, "vibrations_that_give_most": [{"frequency_cm-1": 521, "part_pm_per_V": 1.0, "kinetic_energy": "75% on N and 16% on Ti"}, {"frequency_cm-1": 245, "part_pm_per_V": 0.43, "kinetic_energy": "73% on Mg, 14% on N and 11% on Ti"}]}, "r_pm_per_V": {"r42": -4.36, "r23": -4.12, "r31": -4.07, "r53": -3.01, "r33": -1.64, "r62": 1.37, "r21": 1.35, "r51": 1.11, "r13": 0.86, "r11": 0.38}, "electrons_parts_pm_per_V": {"r42": -1.87, "r23": -1.86, "r31": -1.98, "r53": -1.85, "r33": -0.84, "r62": 0.29}, "ions_parts_pm_per_V": {"r42": -2.49, "r23": -2.26, "r31": -2.09, "r53": -1.16, "r33": -0.8, "r62": 1.07}, "refractive_indices_for_light_polarised": {"at θ = 6° from z and φ = 180° from x": 2.394, "along b": 2.403, "at θ = 84° from z and φ = 0° from x": 2.47}}, "structure": {"cell": {"a": 11.807, "b": 3.516, "c": 8.434, "beta": 134.28}, "sites": [["Ba", "2a", 0, 0, 0], ["Mg", "2a", 0.1848, 0, 0.5553], ["Mg", "2a", 0.3748, 0, 0.1948], ["Mg", "2a", 0.651, 0, 0.8303], ["Ti", "2a", 0.8204, 0, 0.4572], ["N", "2a", 0.2541, 0, 0.8546], ["N", "2a", 0.4044, 0, 0.6183], ["N", "2a", 0.62, 0, 0.3696], ["N", "2a", 0.7781, 0, 0.1967]], "relaxed_in": "r²SCAN", "starting_structure": "a calculated one, made by putting other elements into a structure from the Materials Project or the Crystallography Open Database and relaxing it with the learned potential PET-OMat"}, "ground_state": {"method": "r²SCAN", "program": "dft", "energy_above_hull_meV_per_atom": 0, "magnetic_order": "none"}, "notes_on_the_results": {"notes": ["The electrons' response keeps r²SCAN's own gap, which is about 2.7 eV on its k-mesh, though a mesh can miss the band edges. The cell is clamped, as above its acoustic resonances, so the part that a piezoelectric strain adds is left out.", "The product n³r is largest for about the same light and field as r."]}, "run_times": {"this_property": ["r²SCAN DFPT Raman tensors and χ⁽²⁾ with their ground state (9 atoms, 147 k-points, further k-points of its own for the field's response): 51 s on 16 vCPUs (AMD EPYC).", "r²SCAN DFPT Γ-point phonons, permittivity and Born charges with their ground state (9 atoms, 144 k-points, further k-points of its own for the field's response): 22 s on 16 vCPUs (AMD EPYC).", "Together these used 19 vCPU-minutes."]}}